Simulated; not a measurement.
{"formula": "Ti2N", "space_group": "I4_1/amd", "property": "electron–phonon coupling and superconductivity", "method": {"name": "Harmonic phonons and their coupling to the electrons by linear response in r²SCAN, without spin–orbit coupling, and then the isotropic Eliashberg equations, with an assumed μ* of 0.13, the conventional value (arXiv:cond-mat/9604124), which we take at the phonons' root mean square energy", "program": "dft", "known_error": "In our tests on 39 superconductors it gave 0.3 to 5.5 times the measured transition temperature, and typically 1.3 times, on 20 its λ was typically 1.5 times the value inferred from experiment, and a few metals that hardly superconduct, or don't, got transitions of up to 12 K."}, "notes": ["The mesh of phonons stands for a supercell 12 Å wide. The electrons' smearing of 0.4 eV, with which the phonons were calculated, can hide a weak charge-density wave. For the sums over the Fermi surface, the phonons and their coupling were interpolated onto a much denser mesh.", "The anisotropic transition temperature is from equations that let the gap vary over the Fermi surface, and follow the density of states away from the Fermi level.", "A transition temperature of zero means that none was found down to 0.1 K.", "The remaining notes are on the crystal's structure and ground state.", "A real form can lie above another if it is made at high pressure or temperature. DFT can also misrank two forms, as r²SCAN puts rutile above anatase, and hcp Co above bcc."], "caution": "The crystal's structure or ground state is in some doubt; see the notes after the results.", "structure": {"origin_choice": 2, "cell": {"a": 4.128, "c": 8.856}, "sites": [["Ti", "8e", 0, 0.25, 0.1061], ["N", "4a", 0, 0.75, 0.125]], "relaxed_in": "r²SCAN", "starting_structure": "a measured one from the Crystallography Open Database"}, "values": {"electron_phonon_coupling_lambda": 0.34, "lambda_by_the_element_that_moves": {"Ti": 0.28, "N": 0.05}, "three_lowest_branches_share_of_lambda_percent": 41, "most_strongly_coupled_share_of_the_zone_that_gives_half_of_lambda_percent": 37, "superconducting_temperature_K": 0.0, "superconducting_temperature_at_other_mu_star_K": {"0.10": 0.34, "0.16": 0}, "superconducting_temperature_anisotropic_K": 0.13, "sommerfeld_coefficient_with_phonon_enhancement_mJ_per_K2_per_mol_of_formula_units": 3.9, "states_of_both_spins_at_fermi_level_per_eV_per_atom": 0.41, "plasma_energy_eV": 3.1, "root_mean_square_fermi_speed_1e6_m_per_s": 0.33, "coupling_weighted_logarithmic_mean_phonon_energy_meV": 26, "coupling_weighted_root_mean_square_phonon_energy_meV": 37, "lambda_times_mean_square_phonon_energy_meV2": 460, "phonon_energy_below_which_half_of_lambda_lies_meV": 26, "highest_phonon_energy_meV": 79}, "ground_state": {"method": "r²SCAN", "program": "dft", "energy_above_hull_meV_per_atom": 16, "magnetic_order": "none"}, "notes_on_the_results": {"notes": ["With an eighth of the points on the mesh for the Fermi surface, λ comes out 5% lower. That is usually mostly the coarser mesh's own error, and no error bar. The full mesh's density of states is within 3% of the converged one. The phonons' own mesh wasn't refined. At q = (0.5, 0, 0.5) in the reciprocal axes of the cell that is given, where a distortion would double the primitive cell, the phonons are merely interpolated, so an instability there could be missed.", "The remaining notes are on the crystal's structure and ground state.", "The crystal lies 16 meV per atom above another structure of this formula, a measured one (COD 1100031) in space group P4_2/mnm."]}, "run_times": {"this_property": ["r²SCAN single point, 2 runs (6 atoms): 5 s (128 k-points) and 8 s (1,152 k-points) on 4 vCPUs (AMD EPYC).", "r²SCAN relaxation (6 atoms, 600 k-points, 6 steps): 9 s on 4 vCPUs (AMD EPYC).", "r²SCAN DFPT electron–phonon coupling with its ground state, Boltzmann resistivity and Eliashberg equations (6 atoms, 432 k-points, 16-point q-mesh, 16,000-point fine k- and q-mesh): 40 min on 16 vCPUs (AMD EPYC).", "Together these used 11 vCPU-hours."]}}